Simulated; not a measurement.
{"formula": "Rb2HgPdCl6", "space_group": "I4/mmm", "property": "orbital make-up of the electronic states", "method": {"name": "r²SCAN+rVV10, with Löwdin's projections of the states", "program": "our DFT code", "known_error": "In our tests on 61 crystals, our DFT code and VASP agreed within 0.05 eV on a centre and 1 point on a share nine times in ten, but another choice of orbitals often changes a share by 10 to 60% of itself, and typically moves a centre by 0.1 eV, or by 0.3 for an early metal's d and 0.7 for a metal's p."}, "notes": ["Our DFT code projects the states on free atoms' orbitals, made orthogonal by Löwdin's method, and our own script averages over energy, so counts and shares are approximate.", "A shell's centre is the mean energy of the middle 80% of its filled states, over all its element's atoms, and its marks are the means around their 10% and 90% points. Its count includes its share of the bonds, so a formally empty shell has one too.", "Energies are from the valence-band top, and states are counted down to −12 eV, or −17 for Rb 4p, Hg 5d and Cl 3p. A shell may have gaps between its marks, so its centre is a mean and needn't be a level. Weight in a distant band can pull a mark far out, and the centre too.", "The shares of the highest filled and the lowest empty state are means over any states that are degenerate with them. Those within 0.3 eV can differ, since a flatter band nearby can outweigh that state.", "The rest of the states lies in shells that aren't named, such as most elements' outer s, or in no orbital, as between the atoms. Most metals' empty p shells aren't projected on, so their neighbours' counts and shares take in part of that weight.", "These states are calculated without spin–orbit coupling, which would split Hg 5d and Rb 4p."], "caution": "The crystal's structure or ground state is in some doubt; see the notes after the results.", "values": {"filled_shells": {"Rb 4p": {"electrons_per_atom": 6.0, "centre_eV": -10.21, "lower_mark_eV": -10.3, "upper_mark_eV": -10.2}, "Hg 5d": {"electrons_per_atom": 9.9, "centre_eV": -6.72, "lower_mark_eV": -7.4, "upper_mark_eV": -4.8}, "Pd 4d": {"electrons_per_atom": 8.7, "centre_eV": -2.13, "lower_mark_eV": -4.7, "upper_mark_eV": -0.6}, "Cl 3p": {"electrons_per_atom": 5.6, "centre_eV": -2.91, "lower_mark_eV": -5.1, "upper_mark_eV": -1.4}}, "shares_within_0.3_eV_of_the_valence_band_top_percent": {"Pd 4d": 58, "Cl 3p": 28, "Hg 5d": 1, "the rest": 13}, "shares_within_0.3_eV_of_the_conduction_band_bottom_percent": {"Cl 3p": 46, "Pd 4d": 40, "Hg 5d": 3, "the rest": 12}, "shares_of_the_highest_filled_state_percent": {"Pd 4d": 53, "Cl 3p": 29, "Hg 5d": 2, "the rest": 17}, "shares_of_the_lowest_empty_state_percent": {"Cl 3p": 47, "Pd 4d": 28, "Hg 5d": 6, "the rest": 19}}, "structure": {"cell": {"a": 7.3, "c": 10.451}, "sites": [["Rb", "4d", 0, 0.5, 0.25], ["Hg", "2a", 0, 0, 0], ["Pd", "2b", 0, 0, 0.5], ["Cl", "4e", 0, 0, 0.2266], ["Cl", "8h", 0.2752, 0.2752, 0]], "relaxed_in": "r²SCAN+rVV10", "starting_structure": "a calculated one, made by putting other elements into a structure from the Materials Project or the Crystallography Open Database and relaxing it with the learned potential PET-OMat"}, "ground_state": {"method": "r²SCAN+rVV10", "program": "our DFT code", "energy_above_hull_meV_per_atom": 21, "magnetic_order": "none"}, "notes_on_the_results": {"notes": ["The highest energy at which Rb 4p holds most of the states is −10.18 eV, and the next band begins 2.55 eV above that.", "The remaining notes are on the crystal's structure and ground state.", "In our tests on compounds of Rh, Ir, Pd, Pt or Au with oxygen or a halogen, so narrow a gap in r²SCAN+rVV10 was typically 45 to 65% narrower than HSE06's, which may itself be too wide."]}, "run_times": {"this_property": ["Our DFT code, r²SCAN+rVV10 single point with density of states (10 atoms, 5×5×5 k-mesh, 11×11×11 k-mesh for the density of states): 21 s on 16 vCPUs (Intel Xeon)."]}}